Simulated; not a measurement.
{"series": "Ir(PF3)3*, on the clean faces of conductors", "what_changes": "the face", "about": "These values are gathered from the members' own records, and the series may have further members that aren't given here. A pair of members is compared in the methods that have both. The methods disagree on it if two put it in opposite orders, each by more than any stated margin, and it's otherwise too close to tell if one is within that margin. Signs are counted likewise. A percentage is null where the mean size is within the margin. Agreement between methods doesn't show that they're right.", "quantities": [{"quantity": "the energy of Ir(solid) + 9 HF(g) + 3 PH3(g) → Ir(PF3)3* + 9 H2(g), in eV", "methods_and_checks": ["Plane-wave PAW DFT. rev-vdW-DF2 made the structures and vibrations, from starts that learned potentials proposed, and r²SCAN+rVV10, optB88-vdW and RPBE are single points on those structures. optB88-vdW is close kin to rev-vdW-DF2, so their agreement shows little, and RPBE has no dispersion, so it binds large fragments too weakly. A star marks what is adsorbed. Each fragment is alone in its cell on a clean face, where a film that grows is crowded and rough. Energies are electronic, with no zero-point energy unless they say so. Against 9 binding energies of H, O and small molecules on Ru, Rh and Ir, derived from measurements, the mean absolute error was 0.33 eV (29% of the mean size) in rev-vdW-DF2, 0.49 (43%) in r²SCAN+rVV10, 0.33 (29%) in optB88-vdW and 0.29 (25%) in RPBE. In rev-vdW-DF2, all of them were too strong. RPBE's error is mostly that of NH₃ and two alkanes, which it binds too weakly or not at all. In rev-vdW-DF2, 7 differences between them of over 0.2 eV (0.61 on average) were 25% off, and 100% had the right sign. So rev-vdW-DF2 missed our pass mark (0.2 eV and 25%, with differences under 50% off and 85% right in sign). Trends between faces are barely tested. No measured case had a halogen, a precursor or a large ligand, or was on Mo or a compound. In all 26 whole reactions that were checked against tabulated enthalpies (of metal halides, carbonyls and RuO₄), all four methods put the way from the gaseous precursor to the film too far uphill, by a mean 1.6 to 1.9 eV a molecule (47% to 57% of the mean size). Their spread doesn't show this error, and how it's shared among the steps is unknown."], "members": [{"member": "Ir(111)", "note": "In DFT 1 of its 4 starts didn't stay whole, and the lowest of those became Ir(PF3)2* + PF3*, so this minimum may be a high and short-lived one, whose energy is no guide to how strongly the face binds it.", "rev-vdW-DF2": -7.99, "r²SCAN+rVV10": -9.23, "optB88-vdW": -8.52, "RPBE": -5.23}, {"member": "IrAl(110)", "rev-vdW-DF2": -7.59, "r²SCAN+rVV10": -8.7, "optB88-vdW": -8.11, "RPBE": -4.95}, {"member": "IrSi(011)", "rev-vdW-DF2": -7.76, "r²SCAN+rVV10": -9.02, "optB88-vdW": -8.18, "RPBE": -5.23}], "agreement": {"margin": 0.05, "all methods but RPBE": {"on_each_member's_sign": {"agree": 3, "disagree": 0}, "on_each_pair's_order": {"agree": 3, "disagree": 0}}, "all methods": {"on_each_member's_sign": {"agree": 3, "disagree": 0}, "on_each_pair's_order": {"agree": 2, "disagree": 0, "too_close_to_tell": 1}}, "r²SCAN+rVV10 against rev-vdW-DF2": {"on_each_member's_sign": {"agree": 3, "disagree": 0}, "on_each_pair's_order": {"agree": 3, "disagree": 0}, "mean_difference": -1.2, "mean_absolute_difference_as_percent_of_the_mean_size": 15.5, "mean_absolute_difference_in_changes_between_members_as_percent_of_their_mean_size": 37.5}, "optB88-vdW against rev-vdW-DF2": {"on_each_member's_sign": {"agree": 3, "disagree": 0}, "on_each_pair's_order": {"agree": 3, "disagree": 0}, "mean_difference": -0.49, "mean_absolute_difference_as_percent_of_the_mean_size": 6.3, "mean_absolute_difference_in_changes_between_members_as_percent_of_their_mean_size": 27.5}, "RPBE against rev-vdW-DF2": {"on_each_member's_sign": {"agree": 3, "disagree": 0}, "on_each_pair's_order": {"agree": 2, "disagree": 0, "too_close_to_tell": 1}, "mean_difference": 2.64, "mean_absolute_difference_as_percent_of_the_mean_size": 34.0, "mean_absolute_difference_in_changes_between_members_as_percent_of_their_mean_size": 57.5}}}]}